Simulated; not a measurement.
{"formula": "Y2InAs", "space_group": "R-3m", "property": "orbital make-up of the electronic states", "method": {"name": "r²SCAN+rVV10, with Löwdin's projections of the states", "program": "our DFT code", "known_error": "In our tests on 61 crystals, our DFT code and VASP agreed within 0.05 eV on a centre and 1 point on a share nine times in ten, but another choice of orbitals often changes a share by 10 to 60% of itself, and typically moves a centre by 0.1 eV, or by 0.3 for an early metal's d and 0.7 for a metal's p."}, "notes": ["Our DFT code projects the states on free atoms' orbitals, made orthogonal by Löwdin's method, and our own script averages over energy, so counts and shares are approximate.", "A shell's centre is the mean energy of the middle 80% of its filled states, over all its element's atoms, and its marks are the means around their 10% and 90% points. Its count includes its share of the bonds, so a formally empty shell has one too.", "Energies are from the Fermi level, and states are counted down to −17 eV. A shell may have gaps between its marks, so its centre is a mean and needn't be a level. Weight in a distant band can pull a mark far out, and the centre too.", "Densities of states are of both spins, and are converged to about 5%, except beside narrow peaks and in dips. Those at the Fermi level are averaged over about 0.1 eV, so beside a steep edge they take in its tail.", "The rest of the states lies in shells that aren't named, such as most elements' outer s, or in no orbital, as between the atoms. Most metals' empty p shells aren't projected on, so their neighbours' counts and shares take in part of that weight.", "The d shell of Y is wide enough to take in part of the neighbours' states, so its weight in the filled states and at the Fermi level can be too high.", "These states are calculated without spin–orbit coupling, which would split In 5p."], "structure": {"cell": {"a": 3.978, "c": 23.645}, "sites": [["Y", "6c", 0, 0, 0.2375], ["In", "3a", 0, 0, 0], ["As", "3b", 0, 0, 0.5]], "relaxed_in": "r²SCAN+rVV10", "starting_structure": "a calculated one from the Alexandria database"}, "values": {"filled_shells": {"Y 4d": {"electrons_per_atom": 2.0, "centre_eV": null, "lower_mark_eV": null, "upper_mark_eV": -0.4}, "In 5s": {"electrons_per_atom": 1.3, "centre_eV": -5.18, "lower_mark_eV": -6.4, "upper_mark_eV": -3.1}, "In 5p": {"electrons_per_atom": 2.2, "centre_eV": -1.3, "lower_mark_eV": -4.3, "upper_mark_eV": -0.4}, "As 4s": {"electrons_per_atom": 1.5, "centre_eV": -10.81, "lower_mark_eV": -11.2, "upper_mark_eV": -10.1}, "As 4p": {"electrons_per_atom": 3.9, "centre_eV": -2.77, "lower_mark_eV": -3.8, "upper_mark_eV": -1.6}}, "states_at_the_fermi_level_per_eV_per_atom": 0.4, "mean_states_per_eV_per_atom_in_ranges_from_the_fermi_level": {"−1.5 to 0 eV": 0.58, "−0.3 to 0 eV": 0.4, "0 to 0.3 eV": 0.4, "0 to 1.5 eV": 0.39}, "shares_at_the_fermi_level_percent": {"Y 4d": 57, "In 5p": 33, "As 4p": 5, "In 5s": 1, "the rest": 4}, "states_at_the_fermi_level_per_eV_per_atom_of_its_element": {"Y 4d": 0.46, "In 5s": 0.022, "In 5p": 0.53, "As 4s": 0.003, "As 4p": 0.079}}, "ground_state": {"method": "r²SCAN+rVV10", "program": "our DFT code", "energy_above_hull_meV_per_atom": 106, "magnetic_order": "none"}, "notes_on_the_results": {"notes": ["Part of Y 4d lies far down, among the s bands, which pull its lower mark down to −7.1 eV, and can pull its centre too, which comes out at −2.21 eV, so neither is given as a value.", "Within 1.5 eV of the Fermi level the density of states, per eV and atom and averaged over about 0.1 eV, is highest (1.03) at −0.90 eV. It stays above half of that from −1.13 to −0.43 eV. Within 1.5 eV of the Fermi level it is lowest (0.26) at +1.05 eV."]}, "run_times": {"this_property": ["Our DFT code, r²SCAN+rVV10 single point with density of states (4 atoms, 10×10×10 k-mesh, 19×19×19 k-mesh for the density of states): 20 s on 16 vCPUs (Intel Xeon)."]}}